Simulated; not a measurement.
{"formula": "Na2LaCeF8", "space_group": "I-4m2", "property": "magnetic ordering temperature, exchange couplings and magnons", "method": {"name": "r²SCAN+U (U = 1 eV on Ce) fit to collinear orders' energies, with a classical Monte Carlo", "program": "The DFT code and UppASD 6.0.2", "known_error": "Our tests had too few crystals with such spins to give its error."}, "notes": ["These values belong to the calculated collinear order, which may well not be the real one, and another order would have others.", "The couplings are from the energies of collinear orders, with the relaxed crystal held. 6 runs were made, in cells of up to 24 atoms. The k-meshes have 30 to 36 points.", "The remaining notes are on the crystal's structure and ground state.", "In our tests on UO₂, CeO₂ and CeF₃, the gap in r²SCAN+U was about 1 to 3 eV too narrow (against the measured gaps in Chen and Kaltsoyannis, J. Phys. Chem. C 126, 11426, 2022; Lukens et al., Chemical Science, 2023; and Itoh et al., Journal of Luminescence, 2009).", "r²SCAN+U can choose the wrong magnetic order, or give one to a crystal that really has none."], "caution": "The crystal's structure or ground state is in some doubt; see the notes after the results.", "values": {"curie_temperature_K": null}, "structure": {"cell": {"a": 5.617, "c": 11.304}, "sites": [["Na", "2a", 0, 0, 0], ["Na", "2c", 0, 0.5, 0.25], ["La", "2b", 0, 0, 0.5], ["Ce", "2d", 0, 0.5, 0.75], ["F", "16j", 0.2417, 0.2513, 0.6257]], "relaxed_in": "r²SCAN+U (U = 1 eV on Ce)", "starting_structure": "a calculated one from the Alexandria database"}, "ground_state": {"method": "r²SCAN+U", "program": "dft", "energy_above_hull_meV_per_atom": 27, "magnetic_order": "ferromagnetic", "kind_of_order_is_decided_in_this_method": false}, "notes_on_the_results": {"notes": ["Because of the f moments of Ce, none of the figures below is given as a value.", "They are fitted to E = −Σ J e·e over pairs of unit vectors, so a positive J favours parallel spins. There are 3 couplings, out to 7.9 Å, which take in those of longer bonds. They have as many terms as there are energies, so nothing tests the fit. The spins are Ce 1.0 μB, by the orders' net moments. Spin–orbit coupling is left out, and the functional describes the f moments of Ce badly, so what follows may be far from the truth.", "No coupling reaches 0.01 meV, so its spins are as good as free, and there are no values.", "The remaining notes are on the crystal's structure and ground state.", "The magnetic order is undecided, since the lowest states are too close to rank with confidence."]}, "run_times": {"this_property": ["r²SCAN+U single point, 2 runs (24 atoms, 30 k-points, spin-polarised): 23 to 40 s each on 16 vCPUs (Intel Xeon).", "r²SCAN+U single point, 4 runs (24 atoms, spin-polarised): from 91 s to 3.5 min (both of those: 36 k-points) on 4 vCPUs (Intel Xeon), summing to 9.6 min.", "Together these used 55 vCPU-minutes."]}}